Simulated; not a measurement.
{"formula": "Ag2SnTeS2", "space_group": "Imm2", "property": "point defect", "of": {"defect": "Te vacancy"}, "method": {"name": "DD-RSH-CAM supercell at one k-point, with the atoms held where r²SCAN+rVV10 left them after a search in PBEsol, and corrected for its size", "program": "VASP 6.6.1, with our DFT code for the band gap and the permittivities, and pydefect 0.10.1 for the correction", "known_error": "Seven anion vacancies' levels were 0.2 eV from measured ones on average."}, "notes": ["Those differ slightly, which adds to the error of any difference between the runs, and can by itself fail a check.", "Charges from +2 to −2 were calculated, in a supercell of 48 atoms whose images lie 10.5 Å apart. There, at one mean-value k-point, away from Γ, VASP relaxed twelve defect structures with PBEsol, and then, with r²SCAN+rVV10, the best at each charge that the defect held. A relaxation stops, often at its first step in the second functional, once it is predicted to gain under 4 meV more in the first or 8 meV in the second, and that gain is counted. One that runs out of steps may have up to 50 meV left. The size correction (after Kumagai and Oba) uses a static permittivity of 10.4 to 12.3 by axis, from our DFT code's perturbation theory with r²SCAN. That functional gives this crystal a direct gap of only 0.37 eV, so the permittivity is a rough one, from a coarse k-mesh that avoids the points of high symmetry.", "VASP then ran DD-RSH-CAM on three of the defect's structures and on the perfect cell, with the atoms held. Those are the states that were stable in r²SCAN or might become so, and the hybrid hasn't tested any other charge. The valence-band top is the perfect cell's highest level, moved by r²SCAN's step from its k-point to the true top, and the gap of 1.2 eV is DD-RSH-CAM's by our DFT code. These values leave out spin–orbit coupling, which hardly changes the ground state's gap. DD-RSH-CAM's share of exact exchange falls from 100% at short range to 11% at long range, which is the inverse of the crystal's electronic permittivity, and is half way between at 0.4 Å.", "The remaining notes are on the crystal's structure and ground state.", "r²SCAN+rVV10 puts Cu's and Ag's filled d levels too high, so such a compound's gap is typically 0.6 to 1.1 eV too narrow, and can close."], "structure": {"cell": {"a": 4.295, "b": 12.346, "c": 6.053}, "sites": [["Ag", "4d", 0, 0.3155, 0], ["Sn", "2a", 0, 0, 0.0825], ["Te", "2b", 0, 0.5, 0.284], ["S", "4d", 0, 0.1661, 0.286]], "relaxed_in": "r²SCAN+rVV10", "starting_structure": "a calculated one, made by putting other elements into a structure from the Materials Project or the Crystallography Open Database and relaxing it with the learned potential PET-OMat"}, "values": {"host_band_gap_eV": 1.23}, "ground_state": {"method": "r²SCAN+rVV10", "program": "our DFT code", "energy_above_hull_meV_per_atom": 67, "magnetic_order": "none"}, "notes_on_the_results": {"notes": ["As the Fermi level rises through the gap, the defect's charge goes from 0 to −1. (0/−1) lies 1.03 eV above the valence-band top and 0.20 eV below the conduction-band bottom. No positive state was found to be stable in the gap.", "Counting from the valence-band top, the study from r²SCAN+rVV10's energies, in HSE06's gap of 0.9 eV, has (0/−1) at 0.76 eV. That puts (0/−1) 0.18 eV below HSE06's conduction-band bottom.", "At a charge of 0, its 2 nearest Sn (at first 2.81 Å away) move about 0.35 Å inwards, and its 2 nearest Ag (at first 2.85 Å away) move about 0.45 Å outwards. At a charge of −1, with one unpaired electron and 60% of the atoms' spin on two Sn and two Te, its 2 nearest Sn (at first 2.81 Å away) move about 0.45 Å inwards, and its 2 nearest Ag (at first 2.85 Å away) move about 0.45 Å outwards."]}, "run_times": {"this_property": ["Our DFT code, r²SCAN DFPT permittivity and Born charges with their ground state (6 atoms, 243 k-points, further k-points of its own for the field's response): 52 s on 16 vCPUs (AMD EPYC).", "Our DFT code, RPA@r²SCAN dielectric matrix at one q-point with its ground state (6 atoms, 9 k-points, 669 empty bands, 150 eV screening cutoff): 21 s on 16 vCPUs (AMD EPYC).", "Our DFT code, DD-RSH-CAM single point (6 atoms, 135 k-points): 72 s on 16 vCPUs (AMD EPYC).", "Our DFT code, DD-RSH-CAM's screened stand-in single point with band energies (6 atoms, 135 k-points, bands at 4 k-points): 1.7 min on 16 vCPUs (AMD EPYC).", "Our DFT code, r²SCAN single point, 2 runs (6 atoms): 9 s (72 k-points) and 19 s (243 k-points) on 4 vCPUs.", "Our DFT code, r²SCAN single point with band energies, 5 runs (6 atoms, 135 k-points): from 8 s (bands at 8 k-points) to 14 s (bands at 5 k-points) on 4 vCPUs, summing to 51 s.", "Our DFT code, HSE06 single point with band energies (6 atoms, 135 k-points, bands at 4 k-points): 50 s on 16 vCPUs (AMD EPYC).", "Our DFT code, HSE06 single point (6 atoms, 135 k-points): 38 s on 16 vCPUs (AMD EPYC).", "Our DFT code, r²SCAN DFPT permittivity and Born charges with their ground state (6 atoms, 48 k-points): 2.9 min on 4 vCPUs (Intel Xeon 6975P-C).", "Our DFT code, r²SCAN DFPT Γ-point phonons with their ground state (6 atoms, 48 k-points): 12 min on 4 vCPUs (Intel Xeon Platinum 8488C).", "pydefect, finite-size charge corrections, 13 runs: 2 to 3 s each on 4 vCPUs, summing to 30 s.", "Its runs, timed or not, include those on the perfect crystal, and the semilocal search for the defect's structures."]}}